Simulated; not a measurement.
{"material": "amorphous As₅₀P₉Sb₉S₃₂", "nominal_atomic_percent": {"As": 50.0, "P": 9.0, "S": 32.0, "Sb": 9.0}, "how_its_cells_were_made": "A learned potential (a NEP) cooled 6 melts of about 100 atoms (starting temperature 1200 K) at 0.7 K/ps, under 0.3 GPa, and another, PET-MAD, annealed them. VASP, in r²SCAN+rVV10 without spin, then relaxed each glass's atoms and volume at 0 K. The melts were cooled under a load, which was chosen to bring six trial glasses near their measured densities. So fast a quench leaves more disorder than a real glass has, and the composition may really crystallise or unmix.", "cell": "Number 1 of 6. One cell's values scatter about the glass's.", "atoms_in_the_cell": {"As": 50, "P": 9, "S": 32, "Sb": 9}, "structure": {"method": "A learned potential's quench, last relaxed in r²SCAN+rVV10 by our DFT code.", "cubic_cell_side_angstrom": 13.664, "positions_angstrom": {"As": [[11.51, 10.59, 6.63], [7.04, 10.07, 3.18], [11.22, 8.5, 10.14], [5.74, 11.36, 10.45], [0.22, 5.53, 3.99], [12.82, 8.51, 2.98], [10.0, 11.05, 3.88], [10.83, 10.72, 9.0], [13.11, 1.93, 4.77], [7.58, 3.48, 8.63], [6.18, 0.16, 3.74], [1.68, 3.24, 8.34], [6.01, 11.6, 4.84], [3.77, 0.4, 4.29], [8.02, 7.6, 4.47], [8.45, 13.09, 6.75], [1.2, 8.28, 11.4], [13.55, 9.23, 0.64], [3.78, 10.14, 9.52], [7.93, 6.65, 10.25], [3.72, 10.7, 4.15], [6.05, 7.09, 8.6], [10.28, 4.89, 4.4], [7.34, 11.25, 1.11], [12.47, 10.93, 3.45], [0.66, 5.04, 12.27], [7.49, 1.34, 9.93], [4.95, 8.81, 2.97], [13.56, 8.78, 9.33], [8.28, 1.75, 5.81], [3.1, 6.69, 11.0], [1.94, 6.51, 6.99], [6.17, 2.84, 6.64], [3.68, 9.46, 13.5], [1.13, 9.24, 6.26], [10.63, 12.74, 5.62], [3.86, 2.9, 4.2], [9.57, 0.5, 8.75], [12.73, 11.58, 1.1], [2.29, 6.77, 4.43], [9.75, 2.71, 7.56], [13.03, 11.07, 10.11], [10.06, 6.66, 8.83], [1.29, 3.32, 3.86], [9.35, 12.48, 1.96], [0.11, 11.48, 6.41], [5.29, 0.9, 7.89], [6.19, 9.18, 11.86], [3.56, 6.97, 13.41], [2.44, 10.39, 11.57]], "P": [[13.42, 5.84, 6.27], [0.7, 12.15, 8.57], [5.85, 13.03, 1.47], [3.7, 2.21, 9.2], [4.8, 8.15, 10.21], [10.46, 11.94, 12.04], [10.55, 11.1, 0.47], [5.9, 6.51, 13.05], [1.3, 8.86, 3.96]], "S": [[7.0, 7.02, 1.06], [13.21, 5.98, 0.34], [13.19, 0.28, 8.41], [12.18, 7.4, 6.23], [7.27, 11.07, 8.85], [10.1, 9.19, 0.64], [0.98, 3.12, 1.69], [6.17, 0.72, 13.62], [4.06, 13.35, 6.48], [8.42, 12.51, 11.93], [8.58, 8.73, 6.39], [8.12, 5.32, 5.05], [13.22, 5.74, 10.44], [10.01, 5.66, 12.51], [1.96, 9.94, 1.22], [8.1, 3.16, 1.74], [11.34, 0.11, 12.26], [4.8, 3.56, 10.15], [0.08, 2.85, 12.16], [5.73, 7.46, 4.7], [0.18, 0.18, 3.53], [2.85, 0.72, 10.44], [8.48, 2.6, 11.51], [4.02, 12.33, 1.4], [2.81, 4.39, 6.76], [4.36, 2.61, 2.1], [5.67, 4.41, 13.38], [1.4, 13.62, 13.5], [3.35, 9.79, 6.23], [8.23, 8.71, 11.13], [12.78, 4.18, 7.18], [10.32, 6.01, 2.41]], "Sb": [[13.3, 0.98, 1.22], [10.99, 4.67, 10.44], [8.8, 0.92, 13.3], [1.12, 1.13, 6.75], [6.36, 9.4, 7.21], [2.43, 1.98, 12.61], [6.11, 4.68, 2.13], [9.59, 2.4, 3.48], [11.22, 4.54, 0.64]]}}, "density": {"method": "The volume that VASP's r²SCAN+rVV10 gave after the learned potential's quench.", "known_error": "It was about 4% under the measured density in 32 chalcogenide glasses and films.", "g_per_cm3": 4.0}, "thermal_conductivity": {"method": "Calculated by the harmonic theory of Allen and Feldman, in r²SCAN+rVV10 without spin, by our plane-wave PAW DFT code. That relaxed the cell's atoms again at its volume, to 0.003 eV/Å, and found its force constants by perturbation theory, at 300 eV and Γ. They were interpolated to 4×4×4 wavevectors, with the long-ranged forces of the Born charges. A mode's diffusivity sums its couplings to the others by the heat flux, and we gave that sum's delta function a Gaussian's standard deviation of 0.53 meV, which is four spacings of the lower half of the modes. The modes have Bose–Einstein statistics, and the structure is frozen at every temperature. Anharmonicity, the long free paths of sound waves, any electrons' heat and a film's interfaces are left out.", "known_error": "It usually reads low, and it failed its check on changes. For about 35 chalcogenide glasses and films at room temperature, it gave a median of about 0.75 of the measured value, and 0.6 to 1.15 for eight in ten. Most bulk selenides read about 0.7, as did Ge₂Sb₂Te₅, the best-measured film, while one laboratory's films and two Te-rich glasses mostly read high. It followed the changes among bulk Ge–Ga–Se glasses, but among like tellurides it did worse than assuming none. Other temperatures are unchecked, and many such glasses soften or crystallise below 600 K.", "at_300_k_w_per_m_k": 0.172, "along_x_y_and_z_at_300_k_w_per_m_k": [0.184, 0.152, 0.181], "by_temperature_w_per_m_k": {"100 K": 0.152, "150 K": 0.163, "200 K": 0.168, "250 K": 0.171, "300 K": 0.172, "400 K": 0.174, "500 K": 0.175, "600 K": 0.175}}, "dielectric_response": {"method": "Perturbation theory in r²SCAN+rVV10 by our DFT code, on one shifted k-point, with the ions' part from the harmonic modes at Γ. One soft mode can dominate that part in a cell.", "known_error": "These weren't checked against measurements, and defect levels in a quenched cell's gap can inflate them. In 99 chalcogenide cells the electronic constant was a median 6% above that of a method in VASP, and the static one 9%. In this cell, the program warned that the k-points may be too few for this response.", "electronic_dielectric_constant": 10.2, "static_dielectric_constant": 15.8, "mean_born_charges_e": {"As": 0.49, "P": 1.09, "S": -1.85, "Sb": 2.75}}, "run_times": ["r²SCAN+rVV10 relaxation, perturbation theory with a field and Allen–Feldman sums in our DFT code (100 atoms): 745 s on 16 vCPUs (AMD EPYC)."]}